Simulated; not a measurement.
{"formula": "CsCuSc2S4", "space_group": "Cmcm", "property": "orbital make-up of the electronic states", "method": {"name": "r²SCAN, with Löwdin's projections of the states", "program": "our DFT code", "known_error": "In our tests on 61 crystals, our DFT code and VASP agreed within 0.05 eV on a centre and 1 point on a share nine times in ten, but another choice of orbitals often changes a share by 10 to 60% of itself, and typically moves a centre by 0.1 eV, or by 0.3 for an early metal's d and 0.7 for a metal's p."}, "notes": ["Our DFT code projects the states on free atoms' orbitals, made orthogonal by Löwdin's method, and our own script averages over energy, so counts and shares are approximate.", "A shell's centre is the mean energy of the middle 80% of its filled states, over all its element's atoms, and its marks are the means around their 10% and 90% points. Its count includes its share of the bonds, so a formally empty shell has one too.", "Energies are from the valence-band top, and states are counted down to −12 eV, or −17 for Cs 5p, Sc 3d and S 3p. A shell may have gaps between its marks, so its centre is a mean and needn't be a level. Weight in a distant band can pull a mark far out, and the centre too.", "The shares of the highest filled and the lowest empty state are means over any states that are degenerate with them. Those within 0.3 eV can differ, since a flatter band nearby can outweigh that state.", "The rest of the states lies in shells that aren't named, such as most elements' outer s, or in no orbital, as between the atoms. Most metals' empty p shells aren't projected on, so their neighbours' counts and shares take in part of that weight.", "The empty d shell of Cs isn't projected on, so the other atoms' shares take in part of that weight.", "The d shell of Sc is wide enough to take in part of the neighbours' states, so its weight in the filled states can be too high.", "These states are calculated without spin–orbit coupling, which would split Cs 5p.", "The remaining notes are on the crystal's structure and ground state.", "r²SCAN puts Cu's and Ag's filled d levels too high, so such a compound's gap is typically 0.6 to 1.1 eV too narrow, and can close."], "values": {"filled_shells": {"Cs 5p": {"electrons_per_atom": 6.0, "centre_eV": -8.14, "lower_mark_eV": -8.6, "upper_mark_eV": -6.6}, "Cu 3d": {"electrons_per_atom": 9.7, "centre_eV": -2.13, "lower_mark_eV": -4.0, "upper_mark_eV": -0.7}, "Sc 3d": {"electrons_per_atom": 1.6, "centre_eV": null, "lower_mark_eV": null, "upper_mark_eV": -1.1}, "S 3p": {"electrons_per_atom": 4.9, "centre_eV": -3.12, "lower_mark_eV": -4.9, "upper_mark_eV": -1.1}}, "shares_within_0.3_eV_of_the_valence_band_top_percent": {"S 3p": 52, "Cu 3d": 38, "Sc 3d": 6, "the rest": 4}, "shares_within_0.3_eV_of_the_conduction_band_bottom_percent": {"Sc 3d": 82, "S 3p": 10, "Cu 3d": 1, "the rest": 8}, "shares_of_the_highest_filled_state_percent": {"S 3p": 54, "Cu 3d": 34, "Sc 3d": 6, "the rest": 7}, "shares_of_the_lowest_empty_state_percent": {"Sc 3d": 75, "S 3p": 10, "Cu 3d": 3, "the rest": 12}}, "structure": {"cell": {"a": 3.836, "b": 13.662, "c": 13.352}, "sites": [["Cs", "4c", 0, 0.1087, 0.25], ["Cu", "4c", 0, 0.8296, 0.25], ["Sc", "8f", 0, 0.3675, 0.0632], ["S", "4a", 0, 0, 0], ["S", "4c", 0, 0.4184, 0.25], ["S", "8f", 0, 0.2509, 0.5995]], "relaxed_in": "r²SCAN", "starting_structure": "a calculated one, made by putting other elements into a structure from the Materials Project or the Crystallography Open Database and relaxing it with the learned potential PET-OMat"}, "ground_state": {"method": "r²SCAN", "program": "our DFT code", "energy_above_hull_meV_per_atom": 66, "magnetic_order": "none"}, "notes_on_the_results": {"notes": ["Part of Sc 3d lies far down, among the s bands, which pull its lower mark down to −9.5 eV, and can pull its centre too, which comes out at −3.27 eV, so neither is given as a value.", "The highest energy at which Cs 5p holds most of the states is −7.52 eV, and the next band begins 1.90 eV above that."]}, "run_times": {"this_property": ["Our DFT code, r²SCAN single point with density of states (16 atoms, 147 k-points, 1,125-point k-mesh for the density of states): 23 s on 16 vCPUs (AMD EPYC)."]}}